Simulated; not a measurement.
{"material": "amorphous SiO₂/largely crystalline HfO₂ with an oxide layer of 75% Te and 25% Dy", "family": "dipole layers between amorphous silica and largely crystalline hafnia", "design": {"dopant": "Te", "codopant": "Dy", "share": 25}, "added_cations_1e14_per_cm2": {"Dy": 1.81, "Te": 5.44}, "method": "Learned potentials made this structure. NEP89 quenched the two films, and PET-MAD relaxed them, and then, with every mass set to 25 u, melted the middle of the stack at 5000 K, held it at 3200 K for 4.5 ps, cooled it to 1400 K in 9 ps and then to 100 K, and relaxed it. r²SCAN in our DFT code at 500 eV (PAW, Γ point, dipole correction) then relaxed it for up to 12 steps, towards 0.12 eV/Å. Atoms tagged 0 stayed where the potentials put them, and those tagged 2 moved as one body. The undoped stacks' and crystalline oxides' values were calculated beforehand in our DFT code, with the same PAW files. A threshold shift is the vacuum step of a blank, which is the same stack with a layer of HfO₂, less this stack's. The learned potential is poor for open 4f shells, so it melted Y in place of Dy, and only the DFT relaxation tells the two apart. There Dy is trivalent, with its 4f electrons held in the core, so their levels are left out of the gap.", "check_against_measurements": "This method missed its check: for six elements, differences between mean shifts were 0.32 V off, where 0.25 was allowed and predicting no change gives 0.44. That supports a large change's direction, and not its size. The other quantities are unchecked. Measured with Dy alone, in other stacks: about −0.25 V from a 1 nm cap, of which an unknown share reached the interface (Van Elshocht et al., Journal of Vacuum Science and Technology B 27, 209, 2009). No measured shift was compared for Te.", "limits": "There is no silicon channel, gate metal or fixed charge, and the layer was put at the interface by hand. The potentials have no explicit long-range electrostatics. PET-MAD's energies favour large dipoles more than r²SCAN's do, so it probably exaggerates differences between layers. The slab's free faces can set its gap. The melt's height is fixed by an assumed volume for each oxide, which the added thickness mostly repeats.", "note": "This is one small glass. Its step scatters from glass to glass by 0.6 to 1.2 V, depending on the layer, so only the mean of many is a prediction. A state's shares are as our DFT code divides it among the atoms, and another division would give other shares.", "caution": "Some of these results are doubtful; see the notes after them.", "zero_of_the_shifts": "The blank only adds HfO₂ to HfO₂, which should shift nothing, yet its vacuum step lies 0.26 ± 0.05 V from that of the stack with no layer, for an unknown cause. So the zero of these shifts is unsure by about that much, and those from the blank were mostly more negative than the measured ones.", "threshold_shift_of_all_cells_V": {"mean": -0.775, "standard_error": 0.076, "cells": 127, "mean_from_the_stack_with_no_layer": -0.503}, "r2SCAN": {"vacuum_step_hafnia_less_silica_eV": -0.934, "slab_gap_eV": 3.61, "highest_filled_state_shares": {"O": 0.88, "Si": 0.01, "Hf": 0.02, "Te": 0.09, "Dy": 0.01}, "lowest_empty_state_shares": {"O": 0.46, "Si": 0.0, "Hf": 0.11, "Te": 0.42, "Dy": 0.01}, "threshold_shift_V": 0.2, "largest_force_left_eV_per_angstrom": 0.064, "dopants": {"Dy": {"effective_coordination_number": 5.6, "oxygen_bond_angstrom": 2.278, "share_of_its_oxygens_on_Si": 0.2, "share_of_its_oxygens_on_Hf": 0.7}, "Te": {"effective_coordination_number": 3.15, "oxygen_bond_angstrom": 1.921, "share_of_its_oxygens_on_Si": 0.1, "share_of_its_oxygens_on_Hf": 0.85}}, "Si_O_Si_bridges": 46, "oxygens_on_one_Si": 4, "O_O_bonds": 0}, "structure_from_the_learned_potentials": {"cell_angstrom": [10.5, 10.5, 30.0], "elements": "O O Si O O O O O O O Si O O O Si Si O O Si Si O O Si Si O O Si O Si Si O Si Si Si Si Si O Si Si O Si O Si O O O O O Si O O O O O O Si O O O O O O O Si O O Si O O O O O O Hf Hf Hf O O O Hf O O O O O Hf O O O Hf Hf Hf O O O Hf O O O O O Hf O O O O O O O Hf O O O O Hf O Hf O O Hf Hf O O O Hf O O O O O Hf O Hf Hf Hf Hf O Hf O O O Hf O Hf O O O O O O O O Te O Dy O Te O O O Te Te Dy O O Te Te", "tags": "10100010110100101111011010000011100011111111101011110000100000100001011122112221211122111112122221211212212122121111121221112222222111121112222111111111111111111111111", "positions_angstrom": [[8.495, 8.637, 10.109], [10.096, 2.97, 6.162], [1.028, 9.931, 11.431], [10.276, 7.886, 8.285], [8.275, 9.634, 7.642], [0.673, 5.413, 7.404], [8.159, 4.468, 10.57], [6.567, 9.819, 5.497], [1.075, 6.224, 9.859], [0.758, 0.875, 12.197], [7.968, 6.648, 6.511], [6.076, 6.297, 13.503], [10.433, 0.871, 7.707], [6.603, 4.826, 8.503], [6.332, 7.196, 12.187], [10.237, 1.318, 6.152], [3.66, 2.304, 11.234], [8.744, 1.956, 12.668], [7.688, 1.332, 11.59], [2.211, 5.422, 10.719], [8.426, 7.992, 5.655], [1.921, 4.577, 12.073], [5.063, 2.85, 11.898], [3.906, 7.888, 8.061], [3.214, 6.621, 11.196], [9.047, 0.356, 5.528], [1.273, 0.52, 8.538], [5.052, 3.951, 6.681], [8.095, 9.594, 6.029], [8.754, 8.41, 8.594], [5.584, 4.005, 10.873], [3.678, 8.18, 11.105], [3.142, 2.731, 9.756], [2.573, 0.771, 5.998], [4.541, 2.48, 7.132], [5.128, 10.182, 6.162], [2.48, 9.179, 11.684], [10.314, 2.231, 12.332], [8.688, 8.923, 11.66], [7.817, 7.844, 12.481], [6.666, 4.947, 10.139], [5.054, 8.244, 12.002], [1.556, 4.141, 13.625], [2.814, 4.322, 9.697], [2.367, 3.076, 14.506], [2.347, 10.496, 7.433], [6.148, 1.63, 11.851], [4.578, 6.407, 7.912], [9.066, 3.252, 10.0], [10.377, 2.99, 10.902], [6.43, 6.428, 10.752], [8.161, 1.881, 10.119], [7.896, 7.128, 8.08], [5.435, 1.147, 6.844], [3.135, 2.264, 6.336], [9.962, 4.317, 7.124], [7.88, 10.278, 11.879], [4.354, 2.448, 8.739], [2.32, 7.533, 7.822], [6.473, 6.124, 6.154], [8.878, 5.3, 6.401], [1.109, 0.936, 5.317], [4.019, 8.525, 9.558], [0.96, 6.769, 8.298], [9.624, 3.639, 8.571], [4.681, 8.892, 7.047], [5.628, 5.337, 7.305], [1.884, 1.852, 9.248], [3.78, 10.468, 5.238], [10.285, 8.994, 11.968], [0.159, 3.323, 13.46], [0.912, 10.064, 9.803], [5.793, 5.711, 22.751], [7.048, 2.209, 24.333], [8.594, 5.793, 19.792], [6.25, 2.544, 20.785], [8.516, 5.713, 22.938], [5.794, 2.21, 22.75], [5.756, 0.46, 24.707], [10.101, 5.322, 17.044], [5.754, 7.466, 24.707], [5.455, 0.694, 16.158], [8.159, 1.969, 19.992], [0.068, 10.469, 16.511], [0.501, 3.962, 24.699], [9.632, 7.461, 23.226], [8.466, 4.369, 18.203], [4.53, 7.442, 21.025], [7.048, 4.384, 20.427], [3.325, 5.162, 17.56], [0.396, 8.985, 20.67], [7.05, 9.208, 24.333], [7.494, 9.384, 17.613], [3.268, 2.212, 22.947], [5.796, 9.206, 22.749], [9.631, 3.961, 23.225], [0.502, 0.461, 24.7], [3.004, 0.596, 15.961], [8.518, 9.21, 22.939], [4.66, 3.834, 21.143], [4.432, 9.918, 18.588], [4.38, 7.464, 23.237], [4.056, 5.357, 15.641], [8.198, 7.46, 24.756], [2.943, 3.962, 24.759], [6.808, 6.832, 19.611], [5.755, 3.964, 24.708], [9.731, 4.146, 21.115], [8.195, 3.961, 24.751], [1.793, 9.21, 24.332], [1.555, 5.946, 17.105], [0.501, 7.461, 24.7], [6.384, 3.486, 15.937], [10.109, 0.406, 21.056], [5.275, 5.604, 20.337], [2.265, 8.868, 17.651], [0.108, 2.431, 20.632], [0.544, 5.705, 22.743], [4.565, 7.454, 17.944], [1.794, 5.709, 24.331], [7.05, 5.711, 24.332], [5.334, 4.822, 18.371], [2.425, 9.951, 20.213], [4.746, 0.792, 21.029], [9.631, 0.462, 23.227], [3.266, 9.214, 22.947], [2.942, 0.462, 24.762], [3.266, 5.713, 22.945], [0.541, 2.209, 22.745], [8.197, 0.46, 24.754], [4.382, 0.462, 23.238], [1.756, 7.512, 20.595], [6.707, 7.421, 17.617], [3.411, 8.096, 19.534], [3.961, 9.477, 16.5], [4.382, 3.964, 23.236], [3.073, 8.078, 15.209], [6.766, 3.438, 17.855], [1.739, 3.468, 20.468], [0.543, 9.207, 22.745], [8.514, 2.21, 22.938], [1.795, 2.211, 24.331], [2.94, 7.462, 24.76], [1.318, 5.439, 20.655], [1.61, 5.648, 14.329], [5.865, 8.732, 15.871], [3.165, 5.754, 19.577], [10.443, 3.568, 16.406], [10.367, 8.963, 18.746], [7.895, 1.528, 17.251], [9.61, 7.42, 21.049], [8.677, 6.831, 17.937], [0.492, 8.706, 16.996], [3.054, 3.246, 17.219], [4.322, 2.59, 15.356], [6.62, 6.105, 16.157], [3.402, 6.476, 14.29], [5.602, 2.109, 18.96], [0.088, 5.562, 19.177], [0.022, 1.796, 18.662], [3.631, 0.886, 19.523], [7.086, 10.287, 15.974], [1.271, 1.995, 16.495], [4.924, 3.303, 13.402], [9.047, 5.716, 15.275], [8.88, 0.72, 18.698], [7.322, 5.091, 14.755]]}, "structure_after_r2SCAN": {"cell_angstrom": [10.5, 10.5, 30.0], "elements": "O O Si O O O O O O O Si O O O Si Si O O Si Si O O Si Si O O Si O Si Si O Si Si Si Si Si O Si Si O Si O Si O O O O O Si O O O O O O Si O O O O O O O Si O O Si O O O O O O Hf Hf Hf O O O Hf O O O O O Hf O O O Hf Hf Hf O O O Hf O O O O O Hf O O O O O O O Hf O O O O Hf O Hf O O Hf Hf O O O Hf O O O O O Hf O Hf Hf Hf Hf O Hf O O O Hf O Hf O O O O O O O O Te O Dy O Te O O O Te Te Dy O O Te Te", "tags": "10100010110100101111011010000011100011111111101011110000100000100001011122112221211122111112122221211212212122121111121221112222222111121112222111111111111111111111111", "positions_angstrom": [[8.511, 8.672, 10.105], [10.096, 2.97, 6.162], [1.016, 9.978, 11.429], [10.276, 7.886, 8.285], [8.275, 9.634, 7.642], [0.673, 5.413, 7.404], [8.183, 4.565, 10.56], [6.567, 9.819, 5.497], [1.074, 6.233, 9.859], [0.79, 0.94, 12.17], [7.968, 6.648, 6.511], [5.966, 6.431, 13.475], [10.433, 0.871, 7.707], [6.603, 4.826, 8.503], [6.29, 7.282, 12.149], [10.237, 1.318, 6.152], [3.698, 2.335, 11.242], [8.802, 1.99, 12.699], [7.717, 1.399, 11.631], [2.232, 5.459, 10.714], [8.426, 7.992, 5.655], [1.951, 4.672, 12.098], [5.083, 2.922, 11.913], [3.906, 7.888, 8.061], [3.243, 6.672, 11.137], [9.047, 0.356, 5.528], [1.273, 0.52, 8.538], [5.052, 3.951, 6.681], [8.095, 9.594, 6.029], [8.754, 8.41, 8.594], [5.605, 4.052, 10.864], [3.664, 8.243, 11.07], [3.151, 2.736, 9.767], [2.573, 0.771, 5.998], [4.541, 2.48, 7.132], [5.128, 10.182, 6.162], [2.462, 9.215, 11.676], [10.363, 2.305, 12.351], [8.676, 8.974, 11.656], [7.792, 7.892, 12.461], [6.674, 5.005, 10.134], [5.044, 8.36, 11.943], [1.57, 4.301, 13.657], [2.814, 4.327, 9.714], [2.399, 3.296, 14.588], [2.347, 10.496, 7.433], [6.191, 1.724, 11.933], [4.578, 6.407, 7.912], [9.079, 3.325, 10.024], [10.39, 3.087, 10.932], [6.404, 6.492, 10.723], [8.172, 1.963, 10.163], [7.896, 7.128, 8.08], [5.435, 1.147, 6.844], [3.135, 2.264, 6.336], [9.962, 4.317, 7.124], [7.871, 10.332, 11.861], [4.354, 2.448, 8.739], [2.32, 7.533, 7.822], [6.473, 6.124, 6.154], [8.878, 5.3, 6.401], [1.109, 0.936, 5.317], [4.002, 8.586, 9.525], [0.96, 6.769, 8.298], [9.624, 3.639, 8.571], [4.681, 8.892, 7.047], [5.628, 5.337, 7.305], [1.894, 1.847, 9.264], [3.78, 10.468, 5.238], [10.268, 9.062, 11.993], [0.218, 3.396, 13.482], [0.888, 10.073, 9.8], [5.866, 6.056, 22.752], [7.121, 2.554, 24.334], [8.668, 6.128, 19.785], [6.29, 2.883, 20.8], [8.589, 6.058, 22.939], [5.867, 2.555, 22.752], [5.829, 0.805, 24.708], [10.2, 5.651, 17.035], [5.827, 7.811, 24.708], [5.558, 1.064, 16.217], [8.196, 2.338, 20.001], [0.204, 10.786, 16.455], [0.574, 4.307, 24.7], [9.705, 7.806, 23.227], [8.547, 4.71, 18.2], [4.607, 7.779, 21.015], [7.107, 4.71, 20.382], [3.392, 5.471, 17.556], [0.494, 9.33, 20.67], [7.123, 9.553, 24.334], [7.643, 9.699, 17.562], [3.341, 2.557, 22.948], [5.869, 9.551, 22.75], [9.704, 4.306, 23.226], [0.575, 0.806, 24.701], [3.109, 0.903, 15.968], [8.591, 9.555, 22.94], [4.731, 4.19, 21.141], [4.527, 10.246, 18.567], [4.453, 7.809, 23.238], [4.096, 5.572, 15.607], [8.27, 7.804, 24.757], [3.016, 4.306, 24.76], [6.893, 7.159, 19.594], [5.828, 4.309, 24.709], [9.81, 4.502, 21.104], [8.268, 4.306, 24.752], [1.866, 9.555, 24.334], [1.65, 6.292, 17.078], [0.574, 7.806, 24.701], [6.512, 3.854, 15.957], [10.173, 0.752, 21.049], [5.339, 5.946, 20.296], [2.349, 9.182, 17.626], [0.197, 2.788, 20.634], [0.617, 6.05, 22.744], [4.665, 7.762, 17.96], [1.867, 6.054, 24.332], [7.122, 6.056, 24.333], [5.41, 5.14, 18.341], [2.526, 10.288, 20.196], [4.801, 1.14, 21.026], [9.704, 0.807, 23.228], [3.339, 9.559, 22.948], [3.015, 0.807, 24.763], [3.34, 6.058, 22.946], [0.614, 2.554, 22.746], [8.27, 0.805, 24.755], [4.455, 0.807, 23.239], [1.839, 7.853, 20.6], [6.813, 7.761, 17.598], [3.496, 8.427, 19.528], [4.04, 9.782, 16.477], [4.455, 4.309, 23.237], [3.183, 8.299, 15.213], [6.868, 3.759, 17.895], [1.811, 3.822, 20.462], [0.616, 9.552, 22.746], [8.587, 2.556, 22.94], [1.868, 2.556, 24.332], [3.013, 7.806, 24.761], [1.377, 5.804, 20.66], [1.624, 5.829, 14.318], [5.957, 9.115, 15.879], [3.229, 6.09, 19.559], [10.53, 3.894, 16.425], [10.479, 9.349, 18.741], [7.972, 1.833, 17.312], [9.709, 7.753, 21.041], [8.764, 7.171, 17.93], [0.569, 9.047, 16.992], [3.115, 3.552, 17.272], [4.398, 2.905, 15.405], [6.667, 6.492, 16.096], [3.41, 6.693, 14.279], [5.643, 2.429, 18.972], [0.178, 5.912, 19.159], [0.053, 2.092, 18.679], [3.735, 1.219, 19.486], [7.174, 10.663, 15.989], [1.348, 2.307, 16.51], [4.917, 3.431, 13.396], [9.1, 6.018, 15.308], [8.917, 1.04, 18.792], [7.384, 5.386, 14.781]]}, "notes_on_the_results": {"known_limit": "Where our DFT code holds a lanthanide's 4f shell in the core, it uses pslibrary's PAW files with an added f projector. That projector was set by agreement with VASP, so a repeat in VASP isn't wholly independent. "}, "run_times": ["melt and quench of 2 cells with the learned potential PET-MAD, 64 runs (167 atoms): 2,079 to 9,464 s each on 4 vCPUs (AMD EPYC, Intel Xeon).", "r²SCAN relaxation in our DFT code, 127 runs (167 atoms): 166 to 764 s each on 16 vCPUs (AMD EPYC, Intel Xeon).", "HSE06 single point in our DFT code, 4 runs (167 atoms): 463 to 773 s each on 16 vCPUs (AMD EPYC)."]}